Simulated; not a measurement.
{"formula": "Ba3Pt2", "space_group": "R-3c", "property": "electric field gradients and quadrupole couplings", "method": {"name": "r²SCAN", "program": "dft", "known_error": "These runs use the DFT code's usual PAW data, as the ground state did."}, "notes": ["The gradients are for atoms at rest. Vzz is the tensor's principal value of largest size. A coupling is the size of eQVzz/h, for the isotope's tabulated quadrupole moment Q (Stone, IAEA, INDC(NDS)-0833, 2021).", "Spin–orbit coupling is left out, which can move the gradients at and beside Pt. In our tests it moved some heavy elements' by next to nothing, and Bi's in Bi₂Se₃ by over half.", "We haven't compared a gradient at Pt with measurement, so the known error doesn't cover it.", "The gradients are those of the magnetic state, whose order, uneven filling of the orbitals or slight distortion can give a site a gradient or an asymmetry that the structure's symmetry forbids. Where it makes a site's atoms differ, the largest is given. An NQR line leaves out the hyperfine field of that order, which would split it."], "caution": "Some of these results are doubtful; see the notes after them.", "values": {"sites": {"Ba": {"Vzz_1e21_V_per_m2": 7.22, "asymmetry": 0.72, "isotope": "137Ba", "quadrupole_coupling_size_MHz": 41.2, "highest_NQR_line_MHz": 22.3}, "Pt": {"Vzz_1e21_V_per_m2": -5.54, "asymmetry": 0.0, "Vzz_axis": "along c"}}}, "structure": {"cell": {"a": 7.798, "c": 22.181}, "sites": [["Ba", "18e", 0.3163, 0, 0.25], ["Pt", "12c", 0, 0, 0.1597]], "relaxed_in": "r²SCAN", "starting_structure": "a calculated one from the Alexandria database"}, "ground_state": {"method": "r²SCAN", "program": "dft", "energy_above_hull_meV_per_atom": 42, "magnetic_order": "ferromagnetic", "kind_of_order_is_decided_in_this_method": false}, "notes_on_the_results": {"notes": ["By Löwdin's projections in the DFT code, Pt's d orbitals hold 9.24 electrons, and dxy + dx²−y² − (dxz + dyz)/2 − dz² is +0.01, with z along the axis of Vzz. These counts move charge from anions to cations, so they compare only between sites with like neighbours, and to about 0.03 electron. A positive imbalance makes Vzz more positive, but uneven p orbitals, which aren't counted, often outweigh it.", "The gradient at Pt is what is left of large parts that cancel.", "At Ba, a coarser mesh of k-points may change the gradient by up to a quarter, or by 0.04 × 10²¹ V/m² where it is small.", "The remaining notes are on the crystal's structure and ground state.", "Another structure of this formula, one built by analogy with a form of Sr₃Pt₂, in space group R-3, lies 22 meV per atom below the crystal.", "The magnetic order is undecided, since no order with opposed spins was tried. DFT often gives a metal weak moments that the real one lacks, so this one's may not be real."]}, "run_times": {"this_property": ["r²SCAN single point with electric field gradients (10 atoms, 11×11×11 k-mesh, spin-polarised): 72 s on 16 vCPUs (AMD EPYC).", "r²SCAN single point with electric field gradients on a coarser k-mesh as a check (10 atoms, 448 k-points, spin-polarised): 3.1 min on 4 vCPUs (Intel Xeon).", "r²SCAN single point (10 atoms, 245 k-points, spin-polarised): 17 s on 16 vCPUs (AMD EPYC).", "Together these used 36 vCPU-minutes."]}}